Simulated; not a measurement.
{"formula": "Zr2NbIr", "space_group": "P4/mmm", "property": "relaxed structure and formation energy", "method": {"name": "r²SCAN", "program": "dft", "known_error": "On alloys and other crystals with few anions or none in our tests, it missed measured formation enthalpies by 0.05 eV per atom and volumes by 1.5% on average. Its competing phases and elements may have used any of our builds. Put on one zero, their energies agreed within 0.13 meV per atom in nine of ten, but about one magnetic run in fifty ended in another state."}, "notes": ["A learned potential took the relaxation's first steps, and DFT finished it. No distortion of lower symmetry was looked for, except any that an order of spins or orbitals brings, so the crystal may be unstable against one.", "The values with spin–orbit coupling rest on a further run, with no atom moved. All the others leave it out.", "The hull is built from a list of measured and predicted phases of these elements, in the same method. Most of those were relaxed by a learned potential and then loosely by DFT, which in a few left the potential's cell as it was.", "In our tests the cohesive energies of 22 transition metals missed by 0.4 eV per atom on average, and a compound carries its elements' errors in proportion.", "The states at the Fermi level are averaged over about 0.1 eV.", "The formation energy is relative to ω-Zr (lower in r²SCAN than its usual form), bcc Nb and fcc Ir.", "Our list of phases has no other structure of this formula, so none was compared."], "values": {"formation_energy_eV_per_atom": -0.449, "energy_above_hull_meV_per_atom": 125, "cohesive_energy_eV_per_atom": 6.68, "band_gap_eV": 0.0, "states_at_fermi_level_per_eV_per_atom": 1.17, "unenhanced_sommerfeld_coefficient_mJ_per_K2_per_mol_of_atoms": 2.77, "density_g_per_cm3": 10.44, "volume_Å3_per_atom": 18.59, "magnetic_order": "none", "formation_energy_with_spin_orbit_eV_per_atom": -0.449, "band_gap_with_spin_orbit_eV": 0.0, "states_at_fermi_level_with_spin_orbit_per_eV_per_atom": 1.16, "dimensions_of_bonding": 3, "is_polar": false, "nearest_neighbours_Å": {"Zr–Ir": 2.89, "Zr–Nb": 2.89}, "neighbours": {"Zr": "4 Nb at 2.89 Å, 4 Ir at 2.89 Å and 6 Zr (2 at 3.32 and 4 at 3.35 Å)", "Nb": "8 Zr at 2.89 Å, 2 Nb at 3.32 Å and 4 Ir at 3.35 Å", "Ir": "8 Zr at 2.89 Å, 2 Ir at 3.32 Å and 4 Nb at 3.35 Å"}, "lowest_mixture_of_other_formulas": [{"formula": "Zr2Ir", "space_group": "Pnma", "share_of_atoms": 0.75, "formation_energy_eV_per_atom": -0.765, "structure_is_from": "Alexandria"}, {"formula": "Nb", "share_of_atoms": 0.25}], "energy_above_that_mixture_meV_per_atom": 125}, "structure": {"cell": {"a": 4.731, "c": 3.323}, "sites": [["Zr", "2e", 0, 0.5, 0.5], ["Nb", "1a", 0, 0, 0], ["Ir", "1c", 0.5, 0.5, 0]], "relaxed_in": "r²SCAN", "before_relaxation": {"source": "a calculated one from the Alexandria database", "space_group": "P4/mmm", "cell": {"a": 4.7, "c": 3.418}, "sites": [["Zr", "2e", 0, 0.5, 0.5], ["Nb", "1a", 0, 0, 0], ["Ir", "1c", 0.5, 0.5, 0]]}}, "notes_on_the_results": {"notes": ["No lower state came from starting with parallel or opposed spins. The first, coarse run had moments, which died in the relaxation."]}, "run_times": {"relaxation_and_ground_state": ["The learned potential PET-MAD, first guess at the structure, which DFT may not use (4 atoms): 15 s on 4 vCPUs (Intel Xeon).", "r²SCAN single point, 14 runs: from 5 s (4 atoms, 432 k-points, light settings) to 30 s (8 atoms, 216 k-points, spin-polarised, light settings) on 4 vCPUs (AMD EPYC), summing to 2.6 min.", "r²SCAN relaxation, 2 runs (4 atoms, 504 k-points, spin-polarised, 5 steps): 17 s each on 4 vCPUs (AMD EPYC).", "r²SCAN relaxation (4 atoms, 2,744 k-points, 4 steps): 7 s on 16 vCPUs (AMD EPYC).", "r²SCAN single point with band energies (4 atoms, 588 k-points, bands at 265 k-points): 8 s on 4 vCPUs (AMD EPYC).", "r²SCAN single point with density of states (4 atoms, 1,728 k-points): 16 s on 4 vCPUs (AMD EPYC).", "r²SCAN+SOC single point with density of states (4 atoms, 1,728 k-points): 13 s on 16 vCPUs (AMD EPYC).", "Together these used 21 vCPU-minutes."]}}